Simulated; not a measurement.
{"formula": "BeGaVO4", "space_group": "Cmcm", "property": "relaxed structure and formation energy", "method": {"name": "r²SCAN+U (U = 1 eV on V)", "program": "dft", "known_error": "On oxides and halides with a U in our tests, it missed measured formation enthalpies by 0.03 eV per atom and volumes by 1% on average. Its competing phases and elements may have used any of our builds. Put on one zero, their energies agreed within 0.13 meV per atom in nine of ten, but about one magnetic run in fifty ended in another state."}, "notes": ["A learned potential took the relaxation's first steps, and DFT finished it. No distortion of lower symmetry was looked for, except any that an order of spins or orbitals brings, so the crystal may be unstable against one.", "The hull is built from a list of measured and predicted phases of these elements, in the same method. Most of those were relaxed by a learned potential and then loosely by DFT, which in a few left the potential's cell as it was.", "The energies of the metals with a U, and of O₂, F₂ and Cl₂, each have a shift that is fitted to measured formation enthalpies.", "A label such as O1 counts that element's sites, in the structure's order.", "The formation energy is relative to hcp Be, α-Ga, V's fitted energy and O₂'s fitted energy.", "Our list of phases has no other structure of this formula, so none was compared.", "Its gap is called direct or indirect in the zone of the magnetic cell, which is twice as large as the crystal's primitive cell and folds its bands.", "In our tests on oxides, the gap in r²SCAN with a U missed measured ones by 0.5 eV on average, and was about as often too wide as too narrow.", "r²SCAN+U can choose the wrong magnetic order, or give one to a crystal that really has none."], "caution": "Some of these results are doubtful; see the notes after them.", "structure": {"cell": {"a": 5.515, "b": 8.251, "c": 5.801}, "sites": [["Be", "4c", 0, 0.346, 0.25], ["Ga", "4c", 0, 0.6536, 0.25], ["V", "4a", 0, 0, 0], ["O", "8f", 0, 0.2368, 0.0228], ["O", "8g", 0.2332, 0.4846, 0.25]], "relaxed_in": "r²SCAN+U (U = 1 eV on V)", "before_relaxation": {"source": "a calculated one from the Alexandria database", "space_group": "Cmcm", "cell": {"a": 5.57, "b": 8.337, "c": 5.926}, "sites": [["Be", "4c", 0, 0.3465, 0.25], ["Ga", "4c", 0, 0.6543, 0.25], ["V", "4a", 0, 0, 0], ["O", "8f", 0, 0.2388, 0.0234], ["O", "8g", 0.2338, 0.4845, 0.25]]}}, "values": {"formation_energy_eV_per_atom": -2.495, "energy_above_hull_meV_per_atom": 60, "band_gap_eV": 1.74, "gap_is_direct": false, "least_direct_gap_eV": 1.8, "density_g_per_cm3": 4.87, "volume_Å3_per_atom": 9.43, "magnetic_order": "antiferromagnetic", "kind_of_order_is_decided_in_this_method": true, "net_moment_μB_per_formula_unit": 0.0, "dimensions_of_bonding": 3, "is_polar": false, "nearest_neighbours_Å": {"Be–O": 1.6, "Ga–O": 1.82, "V–O": 1.96}, "neighbours": {"Be": "4 O (2 at 1.60 and 2 at 1.72 Å) [BeO₄ tetrahedron, angles 97 to 112°]", "Ga": "4 O (2 at 1.82 and 2 at 1.90 Å) [GaO₄, with angles of 85, 111 and 120°]", "V": "6 O (2 at 1.96 and 4 at 2.07 Å) [VO₆ octahedron]", "O1": "1 Be at 1.60 Å, 1 Ga at 1.82 Å and 1 V at 1.96 Å", "O2": "1 Be at 1.72 Å, 1 Ga at 1.90 Å and 2 V at 2.07 Å"}, "shortest_distances_of_other_pairs_Å": {"Be–Ga": 2.54, "V–V": 2.9, "Be–V": 3.2, "Ga–V": 3.21, "Ga–Ga": 3.85, "Be–Be": 3.86}, "lowest_mixture_of_other_formulas": [{"formula": "GaVO3", "space_group": "C2/c", "share_of_atoms": 0.714, "formation_energy_eV_per_atom": -2.356, "structure_is_from": "our own calculations"}, {"formula": "BeO", "space_group": "P6_3mc", "share_of_atoms": 0.286, "formation_energy_eV_per_atom": -3.052, "structure_is_from": "the Materials Project"}], "energy_above_that_mixture_meV_per_atom": 60}, "notes_on_the_results": {"notes": ["Through its 4 O, Be shares an edge with 1 Ga, and corners with 2 Ga and 6 V. Through its 4 O, Ga shares an edge with 1 Be, and corners with 2 Be and 6 V. Through its 6 O, V shares edges with 2 V, and corners with 6 Be and 6 Ga.", "Occupations of the d shells' natural orbitals, out of 1 for each spin, with U = 1 eV on V: V, majority 0.99, 0.97, 0.26, 0.22, 0.15 and minority 0.22, 0.19, 0.10, 0.08, 0.06.", "The electrons with a U may settle in several states, and this is the lowest that a search found in this cell."]}, "run_times": {"relaxation_and_ground_state": ["The learned potential PET-OMat, first guess at the structure, which DFT may not use (14 atoms): 13 s on 4 vCPUs (AMD EPYC).", "r²SCAN+U single point, 15 runs: from 7 s (14 atoms, 72 k-points, light settings) to 28 s (28 atoms, 48 k-points, spin-polarised, light settings) on 4 vCPUs, summing to 3.9 min.", "r²SCAN+U single point, 5 runs (spin-polarised): from 12 s (28 atoms, 64 k-points, light settings) to 18 s (28 atoms, 54 k-points, light settings) on 16 vCPUs (Intel Xeon), summing to 75 s.", "r²SCAN+U search for the lowest filling of the orbitals, 2 runs (spin-polarised, light settings): 18 s (28 atoms, 12 k-points) and 1.9 min (14 atoms, 3×3×3 k-mesh) on 4 vCPUs (Intel Xeon).", "r²SCAN+U relaxation, 3 runs (spin-polarised, 6 steps): from 14 s (14 atoms, 72 k-points) to 40 s (28 atoms, 45 k-points) on 16 vCPUs (Intel Xeon), summing to 71 s.", "r²SCAN+U single point with band energies, 2 runs (28 atoms, 144 k-points, spin-polarised): 18 s (bands at 26 k-points) and 45 s (bands at 103 k-points) on 16 vCPUs (Intel Xeon).", "Together these used 81 vCPU-minutes."]}}